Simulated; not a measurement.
{"film": "amorphous In–Ga–Zn oxide (In:Ga:Zn = 2:1:2)", "defect": "two H in an oxygen vacancy", "method": "Plane-wave PAW DFT in VASP 6.6.1, with the potentials In_d, Ga_d_GW, Zn, O and H, at 450 eV, in a periodic amorphous cell of about 72 metal atoms, made self-consistent at the one k-point (¼, ¼, ¼). Each run begins with a rough one in PBEsol, which in a charged cell gives a BRMIX warning, as it starts from neutral atoms. Every run is a single point at a structure that r²SCAN relaxed in our DFT code, in a cell that a learned potential had quenched. A defect's structure is a minimum from a search about one site. It needn't be the lowest there, nor its charge the stable one. The cell has one defect for about 100 O, and a uniform background cancels any charge. Its O are matched to the perfect film's by the least movement, which also names any vacant site, and a distance from the defect is from the nearest of that site and its H. r²SCAN and LAK are meta-GGAs, and HSE06 is a screened hybrid. A shift is a core electron's binding energy, as XPS sees it, less its element's mean in the perfect cell. An initial-state shift has no hole, and is that of the depth of r²SCAN's 1s level, for the metals too. A shift with the hole comes from the cost in total energy of taking an electron from one atom's O 1s, In 3d, Ga 2p or Zn 2p shell and out of the cell, while the valence electrons relax, without spin, and the atoms and the other core electrons are held. That cost less the 1s level's depth is set against its mean over eight O, or two atoms of that metal, drawn at random from the perfect cell, and the difference is added to the initial-state shift. A defect's cell is aligned with the perfect one on the levels of the half of the atoms that lie furthest from the defect. The atoms described are any hydroxyl's O, the nearest metal to any H on metal and, where electrons are trapped, the nearby metal or pair of metals whose spheres gain most s electrons in r²SCAN. Beside an H, those must also match the metals that hold the electrons in our DFT code. If that leaves no O or no metal, the most changed one is added, which is that within 4 Å whose 1s level the defect moves most, up or down. In, Ga and Zn count as bonded to O within 2.65, 2.35 and 2.5 Å, and to H within 2.45, 2.2 and 2.25, and H to O within 1.3.", "film's_making": "The film is modelled by 7 cubic, periodic and stoichiometric cells of 161 atoms, with no surface and no hydrogen of their own. A learned potential cooled each from a melt, at 10 K/ps from 1,900 to 700 K, at no pressure. 1 more of this film's cells was dropped for beginning to crystallise. r²SCAN relaxed the cells to zero pressure, though a cube keeps a shear stress of about 1 GPa, and aged them: it put a vacancy (neutral, and +2) or a proton at each O, or a hydride beside each metal atom, relaxed, undid that and relaxed again, and kept any form that was over 0.04 eV lower with no O–O or metal–metal bond. A wider search can still find lower ones. A sputtered or ALD film isn't made so, and its structure may differ.", "known_errors": "An initial-state shift can have the wrong sign beside a defect: in our first 450 or so defects, r²SCAN's hole added 0.4 to 1.0 eV at a hydroxyl, and took 0.3 to 1.0 eV from a metal with trapped electrons, 0.2 ± 0.1 from a hydride's metal and 0.1 ± 0.2 from an O beside a vacancy. Beside a charged defect that was alone, with no free carriers, the shifts would be roughly 0.2 eV higher for each positive charge and lower for each negative one, which can be 100% of them, and that isn't added. The few drawn atoms leave the zero of the shifts with a hole unsure by about 0.04 eV, or 8% of a shift of 0.5 eV. In five defects' cells, a cutoff of 600 eV or four k-points moved r²SCAN's shifts by at most 0.01 eV, or 2% of their mean size. Between gases, such shifts were within about 5% of those of PySCF with all electrons, though each metal had only two or three gases. No larger cell was tried, and no second code has repeated a film.", "lab_check": "Against hydroxyls' measured O 1s shifts in eight crystalline hydroxides and oxyhydroxides, r²SCAN's were 14% (0.16 eV) off on average, mostly too small, which passes our bar of 25%. LAK's and HSE06's were 12% off. In amorphous InGaZnO₄, ZnGa₂O₄ and ZnAl₂O₄, seven separations of O 1s from a metal's line, less the same in that metal's own oxide, were 92% (0.23 eV) off in r²SCAN, which misses that bar, though the sources themselves scatter by 0.1 to 0.3 eV. The shifts of metal–metal bonds in GaSe and InSe had the right sign and were 33% too small, but are too few for a test. No shift at a vacancy or a hydride was checked.", "series": "XPS shifts: pairs of H in oxygen vacancies in amorphous In–Ga–Zn oxide (In:Ga:Zn = 2:1:2)", "cell": {"name": "cell 7, site 105", "atoms_with_no_defect": "In28 Ga14 Zn28 O91", "side_Å": 12.69, "film's_density_g/cm³": 6.03}, "charge": "0", "hydrogen_is": "two H on metals", "metals_about_the_vacant_site_in_the_perfect_film": "In2Zn", "atoms_within_4_Å_of_the_defect_or_described_below,_by_their_numbers_in_this_cell,_xyz_in_Å": "the vacant site: -0.07 0.12 0.45; H 160: 0.00 0.00 0.00; H 161: -0.84 2.18 1.41; Zn 59: -0.53 3.67 1.95; Zn 54: -0.35 1.99 -0.16; In 3: -1.45 -0.74 -0.87; O 127: -2.89 1.60 2.65; O 102: -2.10 1.31 -0.91; Zn 42: -1.79 0.09 2.73; O 153: -2.66 -0.60 1.09; O 76: 1.26 3.66 2.46; O 145: 1.71 2.20 -0.14; O 84: 0.13 -2.43 -1.46; O 157: 1.81 -2.05 0.95; In 23: -3.55 1.41 0.62; O 80: -0.44 -0.26 -2.92; O 81: -1.22 3.90 3.83; In 0: 2.97 0.40 -0.12; O 151: -0.33 -0.88 3.30; Ga 36: 1.08 -1.23 -2.57; O 128: -0.59 3.56 -1.48; O 123: 2.49 -0.16 -2.04; O 82: -0.70 5.38 1.06; O 96: -3.57 3.45 0.09; Zn 45: 0.57 -2.43 2.53; Ga 38: -2.91 2.94 3.95; Ga 33: 2.63 2.92 1.58; Ga 39: 0.98 -3.52 -0.13; O 154: -3.18 -1.49 -1.65; In 7: -3.15 5.31 1.00; O 125: 3.43 1.23 1.81; O 143: -3.52 4.62 2.97; Zn 56: -2.46 2.72 -2.20", "about_this_form": ["The film doesn't go back once this defect is undone, so its changes include a lasting rearrangement."], "atoms": [{"line": "O 1s of atom 143", "is": "the most changed O within 4 Å", "neighbours_(and_how_many_O_each_metal_has)": "Zn at 1.96 Å (4 O), Ga at 2.04 Å (5 O), In at 2.11 Å (6 O), Zn at 2.24 Å (5 O)", "from_the_defect_Å": 3.94, "in_the_perfect_film": "Zn at 1.94 Å (4 O), Zn at 2.03 Å (4 O), In at 2.08 Å (6 O)", "moved_from_there_Å": 0.81, "initial-state_shift_in_r²SCAN_eV": -0.24, "of_which_the_change_from_the_perfect_film_eV": 0.53, "shift_with_the_hole_eV": {"r²SCAN": -0.37, "LAK": -0.39, "HSE06": -0.41}}, {"line": "In 3d of atom 3", "is": "the nearest metal to an H on metal", "neighbours": "O at 2.04, 2.15, 2.30, 2.34 and 2.39 Å; H at 1.85 Å; nearest metal Zn at 3.03 Å", "from_the_defect_Å": 1.85, "in_the_perfect_film": "O at 2.05, 2.09, 2.15, 2.25, 2.40 and 2.48 Å; nearest metal Ga at 3.10 Å", "moved_from_there_Å": 0.14, "initial-state_shift_in_r²SCAN_eV": 0.11, "of_which_the_change_from_the_perfect_film_eV": -0.03, "shift_with_the_hole_eV": {"r²SCAN": 0.0, "LAK": -0.03, "HSE06": -0.02}}, {"line": "Zn 2p of atom 59", "is": "the nearest metal to an H on metal", "neighbours": "O at 1.87, 1.94 and 2.01 Å; H at 1.62 Å; nearest metal Zn at 2.70 Å", "from_the_defect_Å": 1.62, "in_the_perfect_film": "O at 1.86, 1.90, 1.99 and 2.02 Å; nearest metal Zn at 2.71 Å", "moved_from_there_Å": 0.41, "initial-state_shift_in_r²SCAN_eV": 0.33, "of_which_the_change_from_the_perfect_film_eV": 0.31, "shift_with_the_hole_eV": {"r²SCAN": -0.12, "LAK": -0.22, "HSE06": -0.12}}], "other_atoms_within_4_Å": {"columns": "the atom (and its neighbours), its distance from the defect in Å, its initial-state shift in r²SCAN, and the change in that from the perfect film, in eV", "rows": ["Zn 54 (3 O and 2 H, was 4 O) 1.66 0.80 0.53", "O 127 (InGaZn, was InGaZn2) 2.46 -0.14 -0.53", "O 102 (In2Zn2) 2.63 -0.31 -0.15", "Zn 42 (3 O, was 4 O) 2.65 0.87 0.94", "O 153 (In2GaZn) 2.76 0.23 -0.10", "O 76 (InGaZn) 2.78 -0.61 -0.19", "O 145 (In2GaZn) 2.79 0.39 0.34", "O 84 (In2Ga2) 2.84 0.64 -0.15", "O 157 (Ga2Zn, was InGa2Zn) 2.90 0.36 -0.18", "In 23 (5 O) 2.93 0.01 -0.15", "O 80 (InGaZn2) 2.97 0.10 -0.31", "O 81 (InGaZn2) 2.99 0.23 -0.26", "In 0 (5 O) 3.00 0.58 0.27", "O 151 (InZn2) 3.03 0.49 0.25", "Ga 36 (4 O) 3.05 0.09 0.00", "O 128 (In2Zn2) 3.22 0.01 0.50", "O 123 (In2Ga) 3.22 0.54 0.13", "O 82 (In2Zn2) 3.22 -0.15 0.15", "O 96 (In2Zn) 3.29 -0.30 0.43", "Zn 45 (4 O) 3.35 0.13 -0.03", "Ga 38 (5 O, was 4 O) 3.36 -0.33 -0.41", "Ga 33 (5 O) 3.56 -0.08 0.07", "Ga 39 (5 O) 3.65 0.03 -0.11", "O 154 (InZn2) 3.88 -0.62 -0.12", "In 7 (6 O) 3.91 -0.13 0.42", "O 125 (In2GaZn) 3.91 0.57 0.09", "Zn 56 (4 O, was 5 O) 3.99 -0.09 0.08"]}, "initial-state_shifts_in_r²SCAN_of_the_cell's_90_O": {"mean_change_from_the_perfect_film_of_the_17_within_4_Å_eV": 0.03, "greatest_eV": {"here": 0.64, "at_the_same_sites_in_the_perfect_film": 0.9}, "number_over_+0.8_eV": {"here": 0, "at_the_same_sites_in_the_perfect_film": 1}}, "mean_seconds_for_one_hole_on_16_vCPUs,_with_the_last_two_starting_from_r²SCAN's_orbitals": {"the start in PBEsol": 200, "r²SCAN": 365, "LAK": 446, "HSE06": 2314}, "run_times": ["r²SCAN ground state, with core levels and field gradients, in VASP, 2 runs (161 to 162 atoms): 686 to 812 s each on 16 vCPUs (AMD EPYC, Intel Xeon).", "single points with a core hole in r²SCAN, then LAK, then HSE06, in VASP, 3 runs (162 atoms): 2,770 to 3,701 s each on 16 vCPUs (AMD EPYC, Intel Xeon).", "LAK ground state, with core levels and field gradients, in VASP (162 atoms): 688 s on 16 vCPUs (Intel Xeon).", "HSE06 ground state, with core levels and field gradients, in VASP (162 atoms): 2,881 s on 16 vCPUs (AMD EPYC)."]}